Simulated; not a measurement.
{"formula": "Sr2ZrGeO6", "space_group": "Fm-3m", "property": "Seebeck coefficient against doping and temperature", "of": {"carriers": "holes"}, "method": {"name": "Boltzmann equation at a constant relaxation time, on HSE06's bands with spin–orbit coupling, as our own script fitted them to its levels and r²SCAN's", "program": "The DFT code and BoltzTraP2 26.3.1", "known_error": "In our only tests with gaps over 1 eV in r²SCAN, on three oxides and TiCoSb, whose gaps reach 2.2 eV, it fell short of all 14 measured coefficients, typically by a third."}, "notes": ["BoltzTraP2 interpolated the bands from 61 k-points that symmetry leaves distinct, and misses further points near the edges by about 1 meV.", "Each mass is that of one parabolic band with as many holes and the same conductivity or Seebeck coefficient.", "While one sign of carrier conducts, the coefficient depends on how the relaxation time changes with energy, and not on its length. The second set of values has scattering in proportion to the density of states, which in doped crystals missed measurements by more, nearly always falling short, and sometimes had the wrong sign.", "Doping only moves the Fermi level in the static crystal's bands, which is crude at 10²¹ per cm³. Phonon drag and polarons are left out, and whether the crystal can be so doped or so heated isn't calculated.", "The remaining notes are on the crystal's structure and ground state.", "The gap in r²SCAN is typically 20 to 30% too narrow, by our tests."], "caution": "Some of these results are doubtful; see the notes after them.", "structure": {"cell": {"a": 7.925}, "sites": [["Sr", "8c", 0.25, 0.25, 0.25], ["Zr", "4a", 0, 0, 0], ["Ge", "4b", 0.5, 0.5, 0.5], ["O", "24e", 0.2611, 0, 0]], "relaxed_in": "r²SCAN", "starting_structure": "a calculated one from the Materials Project"}, "values": {"net_doping_per_cm3": [1e+18, 1e+19, 1e+20, 1e+21], "seebeck_coefficient_microvolt_per_K": {"300 K": [712, 514, 320, 144], "600 K": [799, 601, 403, 210], "900 K": [837, 639, 440, 243]}, "seebeck_coefficient_with_scattering_by_density_of_states_microvolt_per_K": {"300 K": [636, 439, 250, 108], "600 K": [758, 560, 364, 186], "900 K": [812, 614, 417, 226]}, "conductivity_over_relaxation_time_1e18_per_ohm_m_s": {"300 K": [0.016, 0.16, 1.6, 16], "600 K": [0.015, 0.15, 1.5, 15], "900 K": [0.015, 0.15, 1.5, 15]}, "fermi_level_below_the_valence_band_top_eV": {"300 K": [-0.14, -0.08, -0.02, 0.06], "600 K": [-0.34, -0.23, -0.1, 0.03], "900 K": [-0.57, -0.39, -0.21, -0.01]}, "conductivity_mass_in_electron_masses": {"300 K": [1.8, 1.8, 1.8, 1.8], "600 K": [1.8, 1.8, 1.8, 1.8], "900 K": [1.9, 1.9, 1.9, 1.9]}, "seebeck_mass_in_electron_masses": {"300 K": [5.4, 5.5, 5.5, 5.8], "600 K": [5.3, 5.3, 5.3, 5.2], "900 K": [4.8, 4.8, 4.8, 4.6]}, "highest_power_factor_over_relaxation_time_1e10_W_per_m_K2_s": {"300 K": 33, "600 K": 67, "900 K": 88}, "doping_at_that_power_factor_per_cm3": {"300 K": 1e+21, "600 K": 1e+21, "900 K": 1e+21}, "seebeck_coefficient_at_that_power_factor_microvolt_per_K": {"300 K": 144, "600 K": 210, "900 K": 243}, "gap_of_these_bands_eV": 5.9}, "ground_state": {"method": "r²SCAN", "program": "dft", "energy_above_hull_meV_per_atom": 5, "magnetic_order": "none"}, "notes_on_the_results": {"notes": ["The bands are r²SCAN's, corrected by a fit to HSE06's own levels at 38 k-points. Near the edges the fit misses a point that is left out of it by about 1 meV, on average.", "The bands have a gap of 5.90 eV, against a gap of 4.81 eV in r²SCAN with spin–orbit coupling.", "Within 0.3 eV of their top, the valence bands have maxima at Γ (one valley, shared by 2 bands) and at Γ (one valley, 0.02 eV lower).", "The highest power factor is sought among the dopings of 10¹⁷ to 10²¹ per cm³ that give the coefficient the carriers' own sign, and leave the Fermi level within 0.5 eV of the gap. At 300, 600 and 900 K it is still rising at one of those limits."]}, "run_times": {"this_property": ["r²SCAN+SOC single point with band energies, 4 runs (10 atoms, 4×4×4 k-mesh): from 8 s (bands at 2 k-points) to 25 s (bands at 20 k-points) on 4 vCPUs (Intel Xeon), summing to 61 s.", "r²SCAN+SOC single point with band energies (10 atoms, 4×4×4 k-mesh, bands at 63 k-points): 8 s on 16 vCPUs (AMD EPYC).", "Gaussian-process model of a hybrid's correction to the bands, 3 runs: 1 to 2 s each on 4 vCPUs (AMD EPYC), summing to 4 s.", "HSE06+SOC single point with band energies, 2 runs (10 atoms, 4×4×4 k-mesh, light settings): 61 s (bands at 12 k-points) and 79 s (bands at 18 k-points) on 16 vCPUs (Intel Xeon).", "BoltzTraP2, band interpolation and Boltzmann transport (10 atoms, 12 bands, 61 irreducible k-points): 6 s on 4 vCPUs (AMD EPYC).", "BoltzTraP2, band interpolation and search for valleys (10 atoms, 12 bands, 61 irreducible k-points): 3 s on 4 vCPUs (AMD EPYC).", "Together these used 44 vCPU-minutes."]}}